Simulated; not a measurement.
{"formula": "Sr5Ga2Bi", "space_group": "I4/mcm", "property": "magnetic ground state among collinear orders", "method": {"name": "r²SCAN", "program": "dft", "known_error": "On metals with no moment on V to Ni or in an f shell in our tests, it told rightly whether a magnet has a net moment or is an antiferromagnet in 4 of 7, gave moments to 7 of 18 that have no magnetic order, and made weak magnets' moments several times too large. Its competing phases and elements may have used any of our builds. Put on one zero, their energies agreed within 0.13 meV per atom in nine of ten, but about one magnetic run in fifty ended in another state."}, "notes": ["The moments are spins alone, and a site's is that within a sphere whose radius is about 0.4 of its atom's shortest bond.", "A label such as Sr1 counts that element's sites, in the structure's order.", "The values with spin–orbit coupling rest on a further run, with no atom moved and the spins started along c. All the others leave it out.", "The polarisation is averaged over about 0.1 eV."], "caution": "Some of these results are doubtful; see the notes after them.", "structure": {"cell": {"a": 8.565, "c": 15.651}, "sites": [["Sr", "4c", 0, 0, 0], ["Sr", "16l", 0.1747, 0.6747, 0.1386], ["Ga", "8h", 0.3924, 0.8924, 0], ["Bi", "4a", 0, 0, 0.25]], "relaxed_in": "r²SCAN", "starting_structure": "a calculated one from the Alexandria database"}, "values": {"magnetic_order": "ferromagnetic", "kind_of_order_is_decided_in_this_method": false, "net_moment_μB_per_formula_unit": 2.29, "magnetisation_T": 0.093, "site_moments_μB": {"Sr1": 0.09, "Sr2": 0.09, "Ga": 0.09, "Bi": 0.04}, "spin_polarisation_at_fermi_level_percent": 40, "with_spin_orbit": {"net_spin_moment_μB_per_formula_unit": 2.24}, "without_it_on_the_same_k_points": {"net_spin_moment_μB_per_formula_unit": 2.25}, "list_of_orders": [{"order": "parallel spins", "energy_meV_per_magnetic_atom": 0}, {"order": "parallel spins with another filling of the orbitals", "energy_meV_per_magnetic_atom": 5.2}, {"order": "no moments", "energy_meV_per_magnetic_atom": 21}]}, "ground_state": {"method": "r²SCAN", "program": "dft", "energy_above_hull_meV_per_atom": 0}, "notes_on_the_results": {"notes": ["A rougher run with slight opposed spins ended close enough in energy to parallel spins that those may not be the lowest, so the kind of order isn't decided.", "By their coarse meshes of k-points, the list's energies can be several meV off.", "DFT often gives a metal weak moments that the real one lacks, so this one's may not be real.", "This is the lowest state found from seven collinear starts. The list's distances and energies, per Sr or Ga atom, are from rougher runs with fewer k-points, on the structure relaxed from parallel spins. With the two compared states relaxed and with the full k-points, the best other state lies 21 meV per Sr or Ga atom higher. Most of the moment lies outside the spheres of the atoms that count as magnetic, so these energies aren't couplings between those atoms' spins. One rougher run, whose opposed spins are slight within the atomic spheres, ended 6.2 meV per Sr or Ga atom above parallel spins, and isn't counted among the other states. So parallel spins may lead by less or not at all."]}}